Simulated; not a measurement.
{"formula": "Na3Mn2ZrSe6", "space_group": "C2/m", "property": "relaxed structure and formation energy", "method": {"name": "r²SCAN", "program": "dft", "known_error": "On magnetic metals in our tests, it missed measured formation enthalpies by 0.08 eV per atom and volumes by 2% on average. Its competing phases and elements may have used any of our builds. Put on one zero, their energies agreed within 0.13 meV per atom in nine of ten, but about one magnetic run in fifty ended in another state."}, "notes": ["A learned potential took the relaxation's first steps, and DFT finished it. No distortion of lower symmetry was looked for, except any that an order of spins or orbitals brings, so the crystal may be unstable against one.", "The hull is built from a list of measured and predicted phases of these elements, in the same method. Most of those were relaxed by a learned potential and then loosely by DFT, which in a few left the potential's cell as it was.", "In our tests the cohesive energies of 22 transition metals missed by 0.4 eV per atom on average, and a compound carries its elements' errors in proportion.", "The states at the Fermi level are averaged over about 0.1 eV.", "A label such as Na1 counts that element's sites, in the structure's order.", "Our list of phases has no other structure of this formula, so none was compared.", "Without a U, r²SCAN can turn an insulating sulfide or selenide with moments into a metal, as r²SCAN did GaV₄S₈ in our tests, though most such metals had no gap in HSE06 either.", "r²SCAN can give a metal moments that are too large, or that the real one lacks, and can choose the wrong order."], "values": {"formation_energy_eV_per_atom": -1.251, "energy_above_hull_meV_per_atom": 19, "cohesive_energy_eV_per_atom": 3.8, "band_gap_eV": 0.0, "states_at_fermi_level_per_eV_per_atom": 0.25, "unenhanced_sommerfeld_coefficient_mJ_per_K2_per_mol_of_atoms": 0.59, "density_g_per_cm3": 4.58, "volume_Å3_per_atom": 22.48, "magnetic_order": "ferromagnetic", "kind_of_order_is_decided_in_this_method": true, "net_moment_μB_per_formula_unit": 9.0, "dimensions_of_bonding": 3, "is_polar": false, "nearest_neighbours_Å": {"Mn–Se": 2.63, "Zr–Se": 2.68, "Na–Se": 2.96}, "neighbours": {"Na1": "6 Se (4 at 2.98 and 2 at 3.01 Å) [NaSe₆ octahedron, angles 81 to 99°]", "Na2": "6 Se (2 at 2.96, 2 at 2.97 and 2 at 2.99 Å) [NaSe₆ octahedron, angles 79 to 101°]", "Mn": "6 Se (2 at 2.63, 2 at 2.65 and 2 at 2.78 Å) [MnSe₆ octahedron, angles 86 to 93°]", "Zr": "6 Se (4 at 2.68 and 2 at 2.74 Å) [ZrSe₆ octahedron]", "Se1": "2 Mn at 2.65 Å, 1 Zr at 2.74 Å and 3 Na (2 at 2.99 and 1 at 3.01 Å)", "Se2": "2 Mn at 2.63 and 2.78 Å, 1 Zr at 2.68 Å and 3 Na (1 at 2.96, 1 at 2.97 and 1 at 2.98 Å)"}, "shortest_distances_of_other_pairs_Å": {"Na–Na": 3.79, "Mn–Zr": 3.8, "Mn–Mn": 3.87}, "lowest_mixture_of_other_formulas": [{"formula": "NaMn2Se3", "space_group": "P-3m1", "share_of_atoms": 0.5, "formation_energy_eV_per_atom": -0.992, "structure_is_by_analogy": true}, {"formula": "Na2ZrSe3", "space_group": "C2/m", "share_of_atoms": 0.5, "formation_energy_eV_per_atom": -1.549, "structure_is_from": "the Materials Project"}], "energy_above_that_mixture_meV_per_atom": 19}, "structure": {"cell": {"a": 6.813, "b": 11.479, "c": 7.284, "beta": 108.71}, "sites": [["Na", "2a", 0, 0, 0], ["Na", "4g", 0, 0.3349, 0], ["Mn", "4h", 0, 0.1687, 0.5], ["Zr", "2d", 0, 0.5, 0.5], ["Se", "4i", 0.2303, 0, 0.7096], ["Se", "8j", 0.2332, 0.3312, 0.7193]], "relaxed_in": "r²SCAN", "before_relaxation": {"source": "a calculated one from the Alexandria database", "space_group": "C2/m", "cell": {"a": 6.756, "b": 11.605, "c": 7.337, "beta": 108.03}, "sites": [["Na", "2a", 0, 0, 0], ["Na", "4g", 0, 0.335, 0], ["Mn", "4h", 0, 0.1675, 0.5], ["Zr", "2d", 0, 0.5, 0.5], ["Se", "4i", 0.2306, 0, 0.7109], ["Se", "8j", 0.2384, 0.3305, 0.7142]]}}, "notes_on_the_results": {"notes": ["Through its 6 Se, each Na shares edges with 6 Na, 4 Mn and 2 Zr, and corners with 4 Mn and 2 Zr. Through its 6 Se, Mn shares edges with 6 Na, 3 Mn and 3 Zr, and corners with 6 Na. Through its 6 Se, Zr shares edges with 6 Na and 6 Mn, and corners with 6 Na.", "The formation energy is relative to bcc Na, antiferromagnetic δ-Mn (lower in r²SCAN than its usual form), ω-Zr (lower in r²SCAN than its usual form) and trigonal Se.", "Its Fermi level lies about 0.4 eV below a gap of about 0.7 eV, with 1 hole between them for every 12 atoms."]}, "run_times": {"relaxation_and_ground_state": ["The learned potential PET-OMat, first guess at the structure, which DFT may not use (12 atoms): 7 s on 4 vCPUs (Intel Xeon).", "r²SCAN single point (12 atoms, 32 k-points, spin-polarised): 27 s on 4 vCPUs (Intel Xeon).", "r²SCAN single point, 20 runs (spin-polarised): from 11 s (12 atoms, 135 k-points, light settings) to 1.8 min (24 atoms, 192 k-points) on 16 vCPUs, summing to 14 min.", "r²SCAN relaxation (12 atoms, 180 k-points, spin-polarised, 8 steps): 51 s on 16 vCPUs (Intel Xeon).", "r²SCAN single point with band energies, 2 runs (12 atoms, 384 k-points, spin-polarised): 41 s (bands at 10 k-points) and 54 s (bands at 244 k-points) on 16 vCPUs (Intel Xeon).", "Together these used 4.5 vCPU-hours."]}}